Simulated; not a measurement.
{"formula": "La3Al2CrO9", "space_group": "P-3m1", "property": "phonon spectrum", "method": {"name": "harmonic phonons by finite displacements in r²SCAN+U", "program": "Our DFT code for the forces and phonopy 4.13 for the interpolation, with our own scripts for the force constants and sums", "known_error": "In our tests of r²SCAN, 11 of 136 crystals with a measured structure had an imaginary mode, and in 7 crystals whose lowest mode was at 20i to 73i cm⁻¹, VASP's lay within 9 cm⁻¹ of it."}, "notes": ["The force constants are from frozen waves at 6 distinct wavevectors, on a superlattice that is at least 10 Å across.", "Its magnetic state has less symmetry than its space group, as has any distortion that comes with it, which can split modes, and where it makes two kinds of one named point, the softer is listed.", "The LO–TO splitting is from Born charges and ε∞ found by perturbation theory in our DFT code with PBEsol+U, on the crystal as relaxed in PBEsol+U, with a U of 2.8 eV on Cr, so the longitudinal modes and the highest frequency are less sure than the rest.", "The zone's boundary is listed only where a wave doubles the cell.", "The dispersion's lines are in the reciprocal axes of the conventional cell, and run from Γ up to the wave that doubles the primitive cell. A point with * is interpolated, which is least sure for the lowest branches, and can make a real mode imaginary. At ζ = 0 the longitudinal modes have their shift for that direction. The moments make some equivalent directions unlike. Each line is only one of those, and its indices don't say which.", "A negative frequency is an imaginary one.", "The remaining notes are on the crystal's structure and ground state.", "In our tests on oxides, the gap in r²SCAN with a U missed measured ones by 0.5 eV on average, and was about as often too wide as too narrow.", "r²SCAN+U can choose the wrong magnetic order, or give one to a crystal that really has none."], "caution": "Some of these results are doubtful; see the notes after them.", "structure": {"cell": {"a": 5.396, "c": 6.615}, "sites": [["La", "1a", 0, 0, 0], ["La", "2d", "1/3", "2/3", 0.3344], ["Al", "2d", "1/3", "2/3", 0.8379], ["Cr", "1b", 0, 0, 0.5], ["O", "3e", 0.5, 0, 0], ["O", "6i", 0.1699, 0.8301, 0.6714]], "relaxed_in": "r²SCAN+U (U = 1 eV on Cr)", "starting_structure": "a calculated one from the Alexandria database"}, "values": {"has_imaginary_modes": true, "most_imaginary_frequency_cm-1": -149, "most_imaginary_at": "A", "highest_frequency_cm-1": 803, "optical_frequencies_at_gamma_cm-1": [71, 80, 111, 111, 114, 114, 118, 118, 122, 124, 128, 129, 136, 136, 137, 273, 273, 275, 369, 370, 372, 394, 394, 407, 418, 422, 422, 455, 455, 479, 479, 507, 524, 538, 538, 624, 624, 661, 662, 662, 786, 799], "frequencies_at_zone_boundary_cm-1": {"A": [-149, -149, -149, 83, 83, 87, 87, 125, 125, 125, 138, 138, 160, 160, 175, 175, 216, 249, 265, 296, 324, 324, 327, 327, 388, 389, 437, 437, 444, 452, 452, 462, 484, 484, 537, 540, 540, 572, 618, 618, 665, 665, 757, 773, 803], "M": [-80, 83, 94, 95, 95, 100, 122, 122, 147, 151, 179, 193, 198, 209, 209, 222, 286, 293, 295, 305, 319, 325, 330, 356, 370, 371, 379, 398, 416, 430, 455, 503, 509, 510, 528, 545, 579, 586, 615, 636, 647, 662, 763, 766, 768], "L": [86, 86, 95, 98, 113, 114, 121, 123, 133, 134, 195, 199, 200, 209, 210, 211, 214, 296, 302, 319, 328, 342, 355, 360, 366, 372, 391, 407, 414, 425, 426, 452, 497, 521, 542, 551, 570, 617, 627, 631, 655, 655, 715, 774, 783]}, "dispersion_cm-1": {"(ζ, 0, 0)": {"ζ = 0": [0, 0, 0, 71, 80, 111, 112, 114, 114, 118, 118, 122, 124, 128, 129, 136, 137, 244, 273, 273, 275, 370, 372, 392, 394, 394, 407, 418, 422, 442, 455, 479, 479, 507, 524, 531, 538, 556, 624, 624, 661, 662, 737, 786, 799], "ζ = 1/4*": [-51, 68, 70, 96, 104, 107, 119, 120, 126, 129, 139, 153, 159, 171, 179, 208, 211, 259, 260, 297, 309, 338, 351, 362, 383, 384, 404, 423, 431, 431, 446, 479, 500, 512, 528, 541, 561, 569, 620, 621, 660, 662, 747, 778, 787], "ζ = 1/2": [-80, 83, 94, 95, 95, 100, 122, 122, 147, 151, 179, 193, 198, 209, 209, 222, 286, 293, 295, 305, 319, 325, 330, 356, 370, 371, 379, 398, 416, 430, 455, 503, 509, 510, 528, 545, 579, 586, 615, 636, 647, 662, 763, 766, 768]}, "(ζ, ζ, 0)": {"ζ = 0": [0, 0, 0, 71, 80, 111, 112, 114, 114, 118, 118, 122, 124, 128, 129, 136, 137, 244, 273, 273, 275, 369, 372, 393, 394, 394, 407, 418, 422, 442, 455, 479, 479, 507, 524, 531, 538, 556, 624, 624, 661, 662, 737, 786, 799], "ζ = 1/3*": [81, 83, 83, 111, 111, 113, 130, 135, 135, 140, 143, 143, 245, 245, 257, 271, 272, 272, 303, 303, 305, 307, 330, 330, 365, 365, 374, 431, 432, 432, 455, 482, 482, 537, 537, 543, 570, 603, 603, 651, 651, 652, 756, 767, 767], "ζ = 1/2": [-80, 83, 94, 95, 95, 100, 122, 122, 147, 151, 179, 193, 198, 209, 209, 222, 286, 293, 295, 305, 319, 325, 330, 356, 370, 371, 379, 398, 416, 430, 455, 503, 509, 510, 528, 545, 579, 586, 615, 636, 647, 662, 763, 766, 768]}, "(0, 0, ζ)": {"ζ = 0": [0, 0, 0, 71, 80, 111, 111, 114, 114, 118, 118, 122, 127, 128, 129, 136, 136, 243, 273, 273, 275, 369, 370, 390, 394, 394, 407, 422, 422, 455, 455, 479, 479, 488, 524, 538, 538, 557, 624, 624, 662, 662, 735, 787, 799], "ζ = 1/4*": [-120, -101, -100, 52, 52, 90, 105, 105, 123, 123, 124, 135, 144, 144, 172, 173, 174, 247, 266, 290, 290, 343, 358, 358, 388, 389, 433, 433, 433, 453, 453, 472, 481, 481, 532, 540, 540, 565, 621, 621, 664, 664, 744, 782, 801], "ζ = 1/2": [-149, -149, -149, 83, 83, 87, 87, 125, 125, 125, 138, 138, 160, 160, 175, 175, 216, 249, 265, 296, 324, 324, 327, 327, 388, 389, 437, 437, 444, 452, 452, 462, 484, 484, 537, 540, 540, 572, 618, 618, 665, 665, 757, 773, 803]}}, "density_of_states": {"bin_width_cm-1": 50, "percent_of_modes": [0, 9, 12, 8, 6, 7, 7, 9, 9, 5, 6, 5, 5, 4, 2, 5, 0], "percent_imaginary": 1.5}, "mean_frequency_cm-1": null, "zero_point_energy_meV_per_atom": null, "vibrational_entropy_J_per_K_mol_atoms": null, "isochoric_heat_capacity_J_per_K_mol_atoms": null}, "ground_state": {"method": "r²SCAN+U", "program": "our DFT code", "energy_above_hull_meV_per_atom": 16, "magnetic_order": "antiferromagnetic"}, "notes_on_the_results": {"notes": ["There are imaginary modes at 3 of the 6 wavevectors that were calculated. The lowest calculated mode is 149i cm⁻¹ at A. It has 100% of its kinetic energy on O. O moves furthest. So the crystal would distort at 0 K, unless zero-point motion prevents it. Heat can make such a structure stable, which harmonic phonons can't show.", "The optical frequencies at Γ are without the shift of the longitudinal modes, which takes none above the highest.", "The sums over the modes don't count as values, since they need every mode to be real. With every imaginary mode, which is 1.5% of all, taken as a real one of the same size, the sums over the zone give a mean frequency of 357 cm⁻¹, a zero-point energy of 66.4 meV per atom, and at 298 K an entropy of 20.2 and a heat capacity of 19.0 J/(K·mol of atoms). The lowest gap in the spectrum runs from 665 to 715 cm⁻¹.", "The forces are those of its calculated antiferromagnetic order at 0 K."]}, "run_times": {"this_property": ["Our DFT code, r²SCAN+U single point, 130 runs (spin-polarised): from 27 s (30 atoms, 64 k-points) to 2.8 min (60 atoms, 32 k-points) on 16 vCPUs (AMD EPYC), summing to 1.7 h.", "Our DFT code, PBEsol+U single point (30 atoms, 36 k-points, spin-polarised): 19 s on 4 vCPUs (AMD EPYC).", "Our DFT code, PBEsol+U single point (30 atoms, 135 k-points, spin-polarised): 11 s on 16 vCPUs (AMD EPYC).", "Our DFT code, PBEsol+U relaxation (30 atoms, 36 k-points, spin-polarised, 5 steps): 13 s on 16 vCPUs (AMD EPYC).", "Our DFT code, PBEsol+U single point with band energies, 2 runs (30 atoms, 135 k-points, spin-polarised): 17 s (bands at 15 k-points) and 49 s (bands at 81 k-points) on 16 vCPUs (AMD EPYC).", "Our DFT code, PBEsol+U DFPT permittivity and Born charges with their ground state (30 atoms, 45 k-points, further k-points of its own for the field's response, spin-polarised): 66 s on 16 vCPUs (AMD EPYC).", "phonopy, phonon spectrum and thermal properties from given force constants (15 atoms): 6 s on 4 vCPUs (AMD EPYC).", "phonopy, phonon density of states from given force constants (15 atoms): 3 s on 4 vCPUs (AMD EPYC).", "phonopy, phonon dispersion from given force constants (15 atoms): 1 s on 4 vCPUs (AMD EPYC).", "Together these used 28 vCPU-hours."]}}